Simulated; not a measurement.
{"material": "amorphous Y₀.₉Nb₀.₁O₁.₆ on monolayer WSe₂", "family": "amorphous insulators on monolayer channels", "design": {"channel": "WSe2", "host": "Y", "guest": "Nb", "share": 0.1, "nitrogen": 0}, "what": "one cell of amorphous Y₀.₉Nb₀.₁O₁.₆", "formula": "Nb4Y34O61", "method": "Quenched from the melt with the learned potential PET-MAD, which also gave the vibrations, and relaxed with its cell in r²SCAN (our DFT code). The gap with vibrations is from one snapshot, so its difference from the gap at rest is noisy. A gap is at Γ. It passes over one filled level for every 20 anions, and up to as many empty ones that are spread over fewer than ten atoms. The optical permittivity is from r²SCAN in VASP.", "check_against_measurements": {"summary": "This method failed its check, against 20 barriers for holes by photoemission on MoS₂ and WS₂ of one or more layers. A change of insulator was 1.31 eV off (root mean square), where 0.5 was allowed and predicting no change gives 1.28. The values were 1.0 eV off, and the worst, one each of TiO₂ and ZnO, 2.5 eV. Three changes of channel on silica were 0.95 eV off, against 0.57. Six conduction edges by internal photoemission were from 0.4 eV too low to 1.4 eV too high. These figures are from before hydrogen was tethered to the anions in the melt. The channel's gap, which the barrier for electrons subtracts, is unchecked, as are the density, the permittivity and the bonds.", "properties": {}}, "caveats": ["By our own rule, a cell is partly crystallised if its cations' strongest Bragg peak is over half a perfect crystal's. Glassy ones have 0.15 to 0.4 of it, and some lie between.", "The hybrid's gaps of these glasses can miss those of real films by about 2 eV either way. Silica's is 9.9 eV against a measured 8.9 (Afanas'ev and Stesmans, 2000)."], "quench_ps": 14.1, "partly_crystallised": false, "density_g_cm3": 4.955, "optical_permittivity_zz": 3.923, "gap_ev": {"r2scan": 4.163, "hse06": 5.232, "dielectric_dependent_pbe0": 5.81, "dielectric_dependent_pbe0_with_vibrations": 5.795}, "cations": {"Nb": {"anions_around": 5.5, "median_bond_angstrom": 1.967}, "Y": {"anions_around": 6.206, "median_bond_angstrom": 2.289}}, "largest_force_left_ev_angstrom": 0.033, "structure_from_learned_potential": {"lattice_angstrom": [[11.39, 0.0, 0.0], [0.0, 11.39, 0.0], [0.0, 0.0, 11.39]], "sites_fractional": [["O", 0.1504, 0.846, 0.7135], ["Y", 0.4812, 0.9999, 0.4178], ["Y", 0.214, 0.8992, 0.8847], ["O", 0.6278, 0.7301, 0.784], ["O", 0.5735, 0.6061, 0.5566], ["O", 0.214, 0.9415, 0.4448], ["O", 0.3418, 0.3155, 0.6098], ["Y", 0.6152, 0.6054, 0.9752], ["O", 0.1526, 0.5628, 0.0544], ["O", 0.7073, 0.5475, 0.3355], ["Y", 0.4328, 0.1442, 0.7215], ["O", 0.8986, 0.5827, 0.5143], ["O", 0.9965, 0.0598, 0.6781], ["O", 0.1868, 0.4066, 0.3032], ["O", 0.7249, 0.2443, 0.9073], ["Y", 0.0698, 0.562, 0.3943], ["O", 0.6991, 0.8083, 0.3028], ["O", 0.4356, 0.5391, 0.0184], ["Y", 0.8691, 0.788, 0.4049], ["O", 0.8932, 0.2449, 0.4811], ["O", 0.3522, 0.1053, 0.2832], ["Y", 0.7576, 0.1296, 0.3814], ["O", 0.9582, 0.4352, 0.3027], ["O", 0.8902, 0.9832, 0.3704], ["Y", 0.6845, 0.9293, 0.1577], ["O", 0.1353, 0.5854, 0.8037], ["O", 0.6072, 0.0706, 0.2623], ["O", 0.686, 0.7858, 0.0192], ["Y", 0.4741, 0.3636, 0.9176], ["Y", 0.6776, 0.9302, 0.6359], ["Y", 0.9951, 0.5185, 0.9156], ["Y", 0.7535, 0.6216, 0.6605], ["O", 0.253, 0.7794, 0.0389], ["O", 0.5531, 0.299, 0.1056], ["O", 0.8555, 0.4405, 0.8067], ["O", 0.3886, 0.8352, 0.3216], ["O", 0.6311, 0.4779, 0.8395], ["Y", 0.4569, 0.7206, 0.6677], ["O", 0.796, 0.7921, 0.5786], ["O", 0.9134, 0.6472, 0.0282], ["O", 0.9063, 0.6699, 0.7792], ["Y", 0.2115, 0.2077, 0.9219], ["Nb", 0.9874, 0.2098, 0.617], ["O", 0.5279, 0.9864, 0.7457], ["Y", 0.0226, 0.0358, 0.0815], ["Y", 0.5762, 0.4217, 0.2619], ["Y", 0.8526, 0.7952, 0.9062], ["O", 0.1365, 0.5353, 0.5631], ["Y", 0.2952, 0.614, 0.9073], ["Y", 0.8553, 0.1058, 0.8577], ["O", 0.7611, 0.9462, 0.8247], ["Y", 0.5053, 0.4256, 0.5948], ["O", 0.4995, 0.9542, 0.0736], ["O", 0.0762, 0.7586, 0.4627], ["Y", 0.1875, 0.0102, 0.6222], ["Y", 0.8149, 0.4227, 0.4424], ["O", 0.2849, 0.3851, 0.8764], ["O", 0.4588, 0.5736, 0.2718], ["O", 0.6431, 0.0707, 0.5127], ["O", 0.3844, 0.787, 0.8446], ["Y", 0.0688, 0.038, 0.3604], ["Y", 0.0757, 0.7336, 0.121], ["O", 0.8183, 0.0673, 0.0775], ["Y", 0.4592, 0.1387, 0.125], ["O", 0.7101, 0.4157, 0.6082], ["Nb", 0.2425, 0.7817, 0.4078], ["O", 0.6973, 0.4803, 0.0897], ["Y", 0.3085, 0.9155, 0.1595], ["Y", 0.0551, 0.6871, 0.6537], ["Y", 0.2239, 0.4368, 0.6955], ["Nb", 0.7283, 0.3491, 0.7695], ["Y", 0.8449, 0.5504, 0.1859], ["Y", 0.552, 0.8822, 0.8956], ["O", 0.5528, 0.2951, 0.7396], ["O", 0.9426, 0.3855, 0.0824], ["O", 0.7398, 0.3025, 0.2884], ["O", 0.5347, 0.8448, 0.5261], ["Y", 0.7556, 0.2767, 0.0936], ["O", 0.117, 0.9132, 0.2191], ["O", 0.0185, 0.8731, 0.9756], ["Y", 0.3142, 0.2452, 0.4342], ["O", 0.3181, 0.7106, 0.5252], ["O", 0.2594, 0.0695, 0.7849], ["O", 0.4775, 0.3456, 0.4118], ["O", 0.1213, 0.1656, 0.505], ["Nb", 0.0665, 0.3365, 0.193], ["O", 0.0231, 0.1503, 0.9356], ["O", 0.2252, 0.0391, 0.0339], ["O", 0.413, 0.1854, 0.935], ["O", 0.0743, 0.3055, 0.7147], ["Y", 0.2983, 0.5256, 0.1827], ["O", 0.9552, 0.6833, 0.267], ["O", 0.8324, 0.2212, 0.7046], ["Y", 0.5602, 0.6975, 0.3837], ["O", 0.0307, 0.1803, 0.2313], ["O", 0.3907, 0.5468, 0.7261], ["O", 0.1918, 0.313, 0.0947], ["O", 0.3683, 0.0902, 0.5449], ["O", 0.2057, 0.6671, 0.2826]]}, "structure_after_r2scan": {"lattice_angstrom": [[10.874, 0.207, 0.311], [0.207, 11.553, -0.058], [0.311, -0.058, 11.672]], "sites_fractional": [["O", 0.1468, 0.8548, 0.7094], ["Y", 0.462, 0.9992, 0.4099], ["Y", 0.2016, 0.9003, 0.8806], ["O", 0.6132, 0.7757, 0.725], ["O", 0.5746, 0.6092, 0.5485], ["O", 0.2475, 0.9313, 0.4552], ["O", 0.3374, 0.3249, 0.6287], ["Y", 0.6039, 0.5938, 0.0406], ["O", 0.174, 0.5529, 0.0519], ["O", 0.7137, 0.531, 0.3444], ["Y", 0.4279, 0.1664, 0.7342], ["O", 0.9045, 0.5888, 0.5119], ["O", 0.0004, 0.086, 0.6994], ["O", 0.2079, 0.3927, 0.3198], ["O", 0.7041, 0.246, 0.9257], ["Y", 0.0859, 0.5613, 0.4016], ["O", 0.7033, 0.8064, 0.2907], ["O", 0.4285, 0.5221, 0.9968], ["Y", 0.8849, 0.804, 0.3856], ["O", 0.8639, 0.2268, 0.4703], ["O", 0.3071, 0.1229, 0.3051], ["Y", 0.7668, 0.1139, 0.3358], ["O", 0.9709, 0.4264, 0.3231], ["O", 0.9297, 0.9809, 0.3291], ["Y", 0.6533, 0.9285, 0.1502], ["O", 0.129, 0.6052, 0.8096], ["O", 0.5595, 0.07, 0.249], ["O", 0.6594, 0.7729, 0.0114], ["Y", 0.5143, 0.3465, 0.9486], ["Y", 0.6642, 0.9339, 0.6078], ["Y", 0.0241, 0.4956, 0.9347], ["Y", 0.7502, 0.651, 0.6433], ["O", 0.257, 0.7719, 0.0196], ["O", 0.4696, 0.3273, 0.1422], ["O", 0.8823, 0.3877, 0.8629], ["O", 0.4111, 0.8362, 0.2901], ["O", 0.6493, 0.4901, 0.8729], ["Y", 0.4379, 0.7287, 0.6446], ["O", 0.8223, 0.815, 0.5637], ["O", 0.9159, 0.6347, 0.042], ["O", 0.8856, 0.6745, 0.7725], ["Y", 0.1845, 0.1995, 0.9388], ["Nb", 0.9618, 0.214, 0.5969], ["O", 0.5563, 0.0256, 0.7478], ["Y", 0.9989, 0.0145, 0.1123], ["Y", 0.5903, 0.4001, 0.2707], ["Y", 0.8532, 0.7762, 0.9233], ["O", 0.1543, 0.5642, 0.5671], ["Y", 0.3032, 0.625, 0.8941], ["Y", 0.8471, 0.1015, 0.8421], ["O", 0.7664, 0.9394, 0.8652], ["Y", 0.5069, 0.437, 0.6121], ["O", 0.4872, 0.9724, 0.0477], ["O", 0.0895, 0.7604, 0.4529], ["Y", 0.1909, 0.02, 0.6266], ["Y", 0.8235, 0.4271, 0.4629], ["O", 0.1577, 0.3637, 0.861], ["O", 0.4999, 0.5766, 0.218], ["O", 0.6472, 0.0518, 0.4696], ["O", 0.3774, 0.8003, 0.8245], ["Y", 0.1238, 0.0412, 0.3513], ["Y", 0.0878, 0.7152, 0.1237], ["O", 0.7989, 0.0588, 0.1346], ["Y", 0.4078, 0.1519, 0.1361], ["O", 0.7291, 0.4453, 0.6404], ["Nb", 0.2521, 0.7782, 0.3781], ["O", 0.7108, 0.4491, 0.1013], ["Y", 0.3257, 0.8927, 0.1308], ["Y", 0.0469, 0.7048, 0.6511], ["Y", 0.1968, 0.4462, 0.6964], ["Nb", 0.7397, 0.3695, 0.7887], ["Y", 0.8574, 0.5331, 0.1998], ["Y", 0.5588, 0.8907, 0.8738], ["O", 0.5562, 0.3151, 0.7559], ["O", 0.9773, 0.385, 0.105], ["O", 0.7533, 0.2848, 0.2603], ["O", 0.5227, 0.8489, 0.5129], ["Y", 0.8159, 0.2675, 0.0765], ["O", 0.1524, 0.8798, 0.2376], ["O", 0.0141, 0.8633, 0.9969], ["Y", 0.3178, 0.2623, 0.4535], ["O", 0.3513, 0.6919, 0.4674], ["O", 0.25, 0.0707, 0.796], ["O", 0.4883, 0.3586, 0.4334], ["O", 0.1152, 0.1551, 0.5047], ["Nb", 0.0868, 0.3246, 0.2188], ["O", 0.9751, 0.1481, 0.9773], ["O", 0.2113, 0.0335, 0.0499], ["O", 0.3925, 0.2073, 0.9349], ["O", 0.0187, 0.3573, 0.6175], ["Y", 0.3224, 0.4935, 0.1646], ["O", 0.9671, 0.6669, 0.2723], ["O", 0.8093, 0.2238, 0.7027], ["Y", 0.5587, 0.6927, 0.3718], ["O", 0.0343, 0.1755, 0.236], ["O", 0.3795, 0.5539, 0.7215], ["O", 0.2185, 0.2991, 0.1107], ["O", 0.3712, 0.1044, 0.5571], ["O", 0.225, 0.6487, 0.2686]]}, "run_times": ["r²SCAN and HSE06 on the channel in our DFT code, 2 runs (3 to 12 atoms): 24 to 45 s each on 16 vCPUs (AMD EPYC, Intel Xeon).", "melt, quench and vibrations of the glass with PET-MAD, 6 runs (99 atoms): 1,892 to 1,961 s each on 4 vCPUs (AMD EPYC).", "r²SCAN relaxation of the glass in our DFT code, 6 runs (99 atoms): 139 to 394 s each on 16 vCPUs (AMD EPYC).", "levels of the glass in our DFT code, once with HSE06 and twice with dielectric-dependent PBE0, 6 runs (99 atoms): 186 to 513 s each on 16 vCPUs (AMD EPYC).", "melt and quench of the film with PET-MAD, 16 runs (126 atoms): 1,921 to 4,593 s each on 4 vCPUs (AMD EPYC).", "relaxation of the sheet on the film with PET-MAD and D3, 16 runs (162 atoms): 393 to 769 s each on 4 vCPUs (AMD EPYC, Intel Xeon).", "r²SCAN+rVV10 relaxation of the stack in our DFT code, 15 runs (162 atoms): 89 to 144 s each on 16 vCPUs (AMD EPYC, Intel Xeon).", "r²SCAN+rVV10 relaxation of the stack in our DFT code, with no result as it stopped with an error, 2 runs: 157 to 203 s each on 16 vCPUs (AMD EPYC)."]}